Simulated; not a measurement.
{"formula": "Mn2Ni3P", "space_group": "R-3m", "property": "magnetic moments under pressure", "method": {"name": "r²SCAN, from cells of slightly less and more volume with the shape and atoms relaxed, at 0 K", "program": "dft", "known_error": "In our tests of r²SCAN on three strongly magnetic metals, the net moment's fall with pressure was within 12% of the measured one in two of them, but three times too small in YFe₂, and in 29 crystals whose d ln m/d ln V was 1 or more, another meta-GGA found no magnetic order in half, and typically differed by a factor of two in the rest."}, "notes": ["r²SCAN can give V, Cr or Mn moments that are too large, or that the real metal lacks, and may then make it far too soft. In one test, on ten metals in which a third or more of the atoms were of those elements and had at least 1 μB, three bulk moduli were 24 to 43% below the measured ones, and the rest within 18%.", "The remaining notes are on the crystal's structure and ground state.", "r²SCAN can give a metal moments that are too large, or that the real one lacks, and can choose the wrong order.", "r²SCAN's large moments on Mn made several metals' volumes over 5% too large in our tests."], "values": {"log_moment_slope_with_log_volume": 0.53, "hydrostatic_bulk_modulus_GPa": 166}, "structure": {"cell": {"a": 4.787, "c": 10.656}, "sites": [["Mn", "6c", 0, 0, 0.3759], ["Ni", "9d", 0.5, 0, 0.5], ["P", "3a", 0, 0, 0]], "relaxed_in": "r²SCAN", "starting_structure": "a calculated one from the Alexandria database"}, "ground_state": {"method": "r²SCAN", "program": "dft", "energy_above_hull_meV_per_atom": 2, "magnetic_order": "antiferromagnetic"}, "notes_on_the_results": {"notes": ["With 2% less and more volume (steps of 0.02 in ln V), and the shape and atoms relaxed, in the same magnetic order, the pressure changes by +3.49 and −3.17 GPa, which is a bulk modulus of 166 GPa. Each 1% of volume changes a by 0.39% and c by 0.23%.", "The integral of the spin density's size, which is 1.40 μB per atom, changes by −1.08% when squeezed and by +1.03% when stretched, so d ln m/d ln V is 0.53."]}, "run_times": {"this_property": ["r²SCAN relaxation in a fixed cell, 5 runs (6 atoms, 11×11×11 k-mesh, spin-polarised): from 15 s (1 step) to 26 s (3 steps) on 16 vCPUs (Intel Xeon), summing to 92 s."]}}